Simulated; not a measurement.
{"formula": "C9H10ClN3O5Ru", "space_group": "P-1", "property": "effective masses", "method": {"name": "r²SCAN+rVV10 without spin–orbit coupling or phonons, as the bare bands' conductivity masses, averaged over each edge's carriers at 300 K", "program": "The DFT code and BoltzTraP2 26.3.1"}, "notes": ["A carrier's mass is the harmonic mean over directions.", "The distance to the next band is the least at one k-point, among the states within 0.1 eV of the edge.", "A density-of-states mass gives the effective density of states at 300 K, and can lie under the conductivity mass where a band isn't parabolic.", "Values are capped at 50 mₑ. A heavier mass is only rough, and the interpolation's noise can make it far too light.", "Coordinates of k are in the reciprocal axes of the conventional cell.", "The remaining notes are on the crystal's structure and ground state.", "In a crystal of molecules, the gap in r²SCAN+rVV10 was typically 35 to 45% narrower than by G₀W₀ in our tests."], "values": {"electron_mass_mₑ": 16, "electron_masses_by_direction_mₑ": {"at 14° from b": 7.2, "at 10° from a": 24, "normal to the ab plane": "over 50"}, "electron_density_of_states_mass_mₑ": 12, "effective_density_of_conduction_states_at_300_K_per_cm3": 1e+21, "conduction_bottom_at": "near k = (0.23, 0.38, 0.07)", "distance_to_the_next_conduction_band_eV": 0.2, "hole_mass_mₑ": 10, "hole_masses_by_direction_mₑ": {"along b": 3.6, "at 8° from the normal to the bc plane": "over 50", "normal to the ab plane": "over 50"}, "hole_density_of_states_mass_mₑ": 8.5, "effective_density_of_valence_states_at_300_K_per_cm3": 6.3e+20, "valence_top_at": "zone-boundary point k = (0, 0.5, 0.5)", "distance_to_the_next_valence_band_eV": 0.06}, "structure": {"cell": {"a": 6.824, "b": 7.614, "c": 13.694, "alpha": 75.23, "beta": 90.72, "gamma": 65.28}, "sites": [["Ru", "2i", 0.1848, 0.2892, 0.2524], ["C", "2i", 0.0434, 0.7862, 0.4171], ["C", "2i", 0.0691, 0.2926, 0.1285], ["C", "2i", 0.0865, 0.8837, 0.6335], ["C", "2i", 0.1883, 0.561, 0.1874], ["C", "2i", 0.1926, 0.8394, 0.3673], ["C", "2i", 0.2147, 0.6719, 0.6518], ["C", "2i", 0.36, 0.7559, 0.0952], ["C", "2i", 0.4629, 0.1502, 0.2213], ["C", "2i", 0.4374, 0.2876, 0.9554], ["O", "2i", 0.002, 0.2878, 0.0525], ["O", "2i", 0.035, 0.7234, 0.185], ["O", "2i", 0.2396, 0.3601, 0.7172], ["O", "2i", 0.3647, 0.5602, 0.1459], ["O", "2i", 0.367, 0.9315, 0.7997], ["N", "2i", 0.1101, 0.0445, 0.3362], ["N", "2i", 0.1305, 0.0378, 0.584], ["N", "2i", 0.1281, 0.5609, 0.7016], ["H", "2i", 0.0464, 0.641, 0.4509], ["H", "2i", 0.1416, 0.3052, 0.7579], ["H", "2i", 0.2114, 0.8447, 0.041], ["H", "2i", 0.2666, 0.0268, 0.5512], ["H", "2i", 0.3552, 0.8331, 0.153], ["H", "2i", 0.292, 0.3705, 0.8993], ["H", "2i", 0.3505, 0.7443, 0.3518], ["H", "2i", 0.3712, 0.6097, 0.625], ["H", "2i", 0.4309, 0.3746, 1.0084], ["H", "2i", 0.4351, 0.1467, 0.998], ["Cl", "2i", 0.3355, 0.2793, 0.419]], "relaxed_in": "r²SCAN+rVV10", "starting_structure": "a measured one from the Crystallography Open Database"}, "ground_state": {"method": "r²SCAN+rVV10", "program": "dft", "energy_above_hull_meV_per_atom": 245, "magnetic_order": "none"}, "notes_on_the_results": {"notes": ["Electrons, whose edge lies at a point near k = (0.23, 0.38, 0.07): 7.19 mₑ at 14° from b, 23.8 at 10° from a and 930 normal to the ab plane, with a harmonic mean of 16.5. Their density-of-states mass, with all bands and valleys, is 11.8 mₑ. At the edge's own wavevector, the next band lies 0.31 eV higher. Among the states within 0.1 eV of the edge, that vertical distance falls to about 0.20 eV.", "Holes, whose edge lies at the zone-boundary point k = (0, 0.5, 0.5): 3.61 mₑ along b, 52 at 8° from the normal to the bc plane and 2900 normal to the ab plane, with a harmonic mean of 10.1. Their density-of-states mass, with all bands and valleys, is 8.54 mₑ. At the edge's own wavevector, the next band lies 0.08 eV lower. Among the states within 0.1 eV of the edge, that vertical distance falls to about 0.06 eV."], "on_the_method": {"known_error": "We have no test on crystals of molecules or on bands as narrow as its electrons' and holes', whose masses depend strongly on the functional, and whose real carriers often hop as small polarons."}}, "run_times": {"this_property": ["r²SCAN+rVV10 single point with band energies, 5 runs (58 atoms, 18 k-points): from 18 s (bands at 1 k-point) to 2.3 min (bands at 320 k-points) on 16 vCPUs (Intel Xeon), summing to 5.8 min.", "BoltzTraP2, band interpolation and Boltzmann transport (58 atoms, 4 bands, 318 irreducible k-points): 3 s on 4 vCPUs (AMD EPYC).", "Together these used 93 vCPU-minutes."]}}